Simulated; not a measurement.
{"formula": "Cs3PrY2Se6", "space_group": "C2/m", "property": "band gap", "method": {"name": "HSE06, without phonons or spin–orbit coupling", "program": "our DFT code", "known_error": "In our tests on six semiconductors with 4f electrons in the core, HSE06's gap was narrower than the measured one, mostly an edge of absorption, by 0.35 eV on average and by up to 0.6."}, "notes": ["HSE06's band edges were sought on its k-mesh, at points where the ground state's bands lie at or near their edges, and where its own levels pointed to a narrower gap. So a place that symmetry doesn't fix is usually taken from those bands, and is only rough.", "Real 4f levels can lie within the gap, and absorb light below it.", "Coordinates of k are in the reciprocal axes of the conventional cell.", "The remaining notes are on the crystal's structure and ground state.", "Pr is calculated as trivalent, with its 4f electrons held in the core, so their moment and levels are left out. Its PAW file is pslibrary's, regenerated with an added f projector that was set by agreement with VASP."], "values": {"band_gap_eV": 2.61, "gap_type": "indirect", "valence_top_at": "Γ", "conduction_bottom_at": "zone-boundary point k = (0, 1, 0)", "least_direct_gap_eV": 3.01, "least_direct_gap_at": "near k = (0.49, 0.35, −0.49)"}, "structure": {"cell": {"a": 7.4, "b": 12.816, "c": 8.684, "beta": 106.51}, "sites": [["Cs", "2a", 0, 0, 0], ["Cs", "4g", 0, 0.3359, 0], ["Pr", "2d", 0, 0.5, 0.5], ["Y", "4h", 0, 0.1669, 0.5], ["Se", "4i", 0.2197, 0, 0.6884], ["Se", "8j", 0.2348, 0.3284, 0.6895]], "relaxed_in": "r²SCAN+rVV10", "starting_structure": "a calculated one from the Alexandria database"}, "ground_state": {"method": "r²SCAN+rVV10", "program": "our DFT code", "energy_above_hull_meV_per_atom": 4, "band_gap_eV": 2.12, "magnetic_order_without_4f_moments": "none"}, "run_times": {"this_property": ["Our DFT code, HSE06 single point with band energies (12 atoms, 3×3×3 k-mesh, bands at 6 k-points): 2.6 min on 16 vCPUs (Intel Xeon)."]}}